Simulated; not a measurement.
{"formula": "Cu4Zn5Ga", "space_group": "C2/m", "property": "relaxed structure and formation energy", "method": {"name": "r²SCAN", "program": "dft", "known_error": "On alloys and other crystals with few anions or none in our tests, it missed measured formation enthalpies by 0.05 eV per atom and volumes by 1.5% on average. Its competing phases and elements may have used any of our builds. Put on one zero, their energies agreed within 0.13 meV per atom in nine of ten, but about one magnetic run in fifty ended in another state."}, "notes": ["A learned potential took the relaxation's first steps, and DFT finished it. No distortion of lower symmetry was looked for, except any that an order of spins or orbitals brings, so the crystal may be unstable against one.", "The hull is built from a list of measured and predicted phases of these elements, in the same method. Most of those were relaxed by a learned potential and then loosely by DFT, which in a few left the potential's cell as it was.", "In our tests the cohesive energies of 22 transition metals missed by 0.4 eV per atom on average, and a compound carries its elements' errors in proportion.", "The states at the Fermi level are averaged over about 0.1 eV.", "A label such as Cu1 counts that element's sites, in the structure's order.", "The formation energy is relative to fcc Cu, hcp Zn and α-Ga.", "Our list of phases has no other structure of this formula, so none was compared."], "values": {"formation_energy_eV_per_atom": -0.057, "energy_above_hull_meV_per_atom": 68, "cohesive_energy_eV_per_atom": 2.63, "band_gap_eV": 0.0, "states_at_fermi_level_per_eV_per_atom": 0.27, "unenhanced_sommerfeld_coefficient_mJ_per_K2_per_mol_of_atoms": 0.63, "density_g_per_cm3": 7.88, "volume_Å3_per_atom": 13.71, "magnetic_order": "none", "dimensions_of_bonding": 3, "is_polar": false, "nearest_neighbours_Å": {"Cu–Zn": 2.48, "Cu–Ga": 2.49}, "neighbours": {"Cu1": "7 Zn at 2.50 to 2.74 Å, 1 Ga at 2.51 Å and 4 Cu (2 at 2.55 and 2 at 2.61 Å) [cuboctahedron]", "Cu2": "6 Zn at 2.48 to 2.57 Å, 2 Ga at 2.49 Å and 2 Cu at 2.61 Å", "Zn1": "6 Cu (2 at 2.52 and 4 at 2.57 Å), 4 Zn at 2.72 Å and 2 Ga at 3.12 Å", "Zn2": "5 Cu (1 at 2.50, 2 at 2.54 and 2 at 2.74 Å), 3 Zn (1 at 2.51 and 2 at 2.61 Å) and 2 Ga at 2.83 Å", "Zn3": "5 Cu (1 at 2.48, 2 at 2.51 and 2 at 2.70 Å) and 5 Zn (1 at 2.51, 2 at 2.61 and 2 at 2.72 Å)", "Ga": "6 Cu (4 at 2.49 and 2 at 2.51 Å) and 6 Zn (4 at 2.83 and 2 at 3.12 Å)"}, "shortest_distances_of_other_pairs_Å": {"Ga–Ga": 3.94}, "lowest_mixture_of_other_formulas": [{"formula": "Cu5Zn8", "space_group": "I-43m", "share_of_atoms": 0.752, "formation_energy_eV_per_atom": -0.126, "structure_is_from": "the Materials Project"}, {"formula": "Cu2ZnGa2", "space_group": "P-3m1", "share_of_atoms": 0.187, "formation_energy_eV_per_atom": -0.12, "structure_is_by_analogy": true}, {"formula": "Cu10Ga7", "space_group": "C2/m", "share_of_atoms": 0.061, "formation_energy_eV_per_atom": -0.121, "structure_is_by_analogy": true}], "energy_above_that_mixture_meV_per_atom": 68}, "structure": {"cell": {"a": 12.787, "b": 3.94, "c": 6.247, "beta": 119.4}, "sites": [["Cu", "4i", 0.177, 0, 0.4295], ["Cu", "4i", 0.4771, 0, 0.7162], ["Zn", "2a", 0, 0, 0], ["Zn", "4i", 0.3197, 0, 0.2633], ["Zn", "4i", 0.3332, 0, 0.8752], ["Ga", "2c", 0, 0, 0.5]], "relaxed_in": "r²SCAN", "before_relaxation": {"source": "a calculated one from the Alexandria database", "space_group": "C2/m", "cell": {"a": 13.038, "b": 3.962, "c": 6.352, "beta": 118.97}, "sites": [["Cu", "4i", 0.1766, 0, 0.4289], ["Cu", "4i", 0.4777, 0, 0.7214], ["Zn", "2a", 0, 0, 0], ["Zn", "4i", 0.3221, 0, 0.2685], ["Zn", "4i", 0.3311, 0, 0.8757], ["Ga", "2c", 0, 0, 0.5]]}}, "notes_on_the_results": {"notes": ["No lower state came from starting with parallel spins."]}, "run_times": {"relaxation_and_ground_state": ["The learned potential PET-MAD, first guess at the structure, which DFT may not use (10 atoms): 8 s on 4 vCPUs (Intel Xeon).", "r²SCAN single point, 2 runs (10 atoms): 12 s (64 k-points, spin-polarised) and 15 s (240 k-points, light settings) on 4 vCPUs (AMD EPYC).", "r²SCAN single point, 3 runs (10 atoms): from 8 s (240 k-points, spin-polarised, light settings) to 14 s (648 k-points) on 16 vCPUs (AMD EPYC), summing to 30 s.", "r²SCAN relaxation, 2 runs (10 atoms): 14 s (648 k-points, 6 steps) and 21 s (288 k-points, 9 steps) on 16 vCPUs (AMD EPYC).", "r²SCAN single point with band energies (10 atoms, 320 k-points, bands at 414 k-points): 20 s on 16 vCPUs (AMD EPYC).", "Together these used 25 vCPU-minutes."]}}